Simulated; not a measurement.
{"material": "amorphous Ga₁O₁.₂₉N₀.₁₄ on GaAs", "family": "amorphous insulators on silicon, germanium and other cubic channels", "design": {"channel": "GaAs", "host": "Ga", "guest": null, "share": 0.2, "nitrogen": 0.1}, "what": "one periodic stack of amorphous Ga₁O₁.₂₉N₀.₁₄ and GaAs(001), with two interfaces", "formula": "Ga113As40N11O93", "method": "A stack is periodic, with two abrupt interfaces on GaAs(001), and has no native oxide, interlayer, hydrogen or fixed charge. Both of the channel's faces end in Ga. The insulator has just enough extra anions to take the electrons of the faces' cut bonds. The insulator was melted and quenched between the faces by the learned potential PET-MAD, with every mass set to 25 u, under restraints that keep the channel whole, its back bonds free of anions, the anions apart and the film unpolarised. Then r²SCAN relaxed it for up to about eight steps at one k-point, with the channel's inner planes held, and lined up the two sides by the potentials at their atoms. The insulator's edges are medians over 6 cells of the glass alone, which PET-MAD quenched and r²SCAN relaxed. They are from PBE0 with 1/ε∞ of exact exchange, in one snapshot of PET-MAD's zero-point and 300 K vibrations. The channel's edges are HSE06's at r²SCAN's lattice, with the valence edge raised as spin–orbit coupling raises r²SCAN's. The code is our DFT code, but for the channel's lattice and spin–orbit shift and the glass's ε∞, which are VASP's.", "check_against_measurements": {"summary": "This method failed its check, against internal photoemission from one group on 12 channels and photoemission from seven groups on silicon. Between channels, a change in the insulator's conduction edge over the channel's valence edge was 0.68 eV off (root mean square), where 0.5 was allowed and predicting no change gives 0.70. A change of insulator was 0.69 eV off for electrons, against 0.64, and 0.87 for holes, against 0.92. Without silica, both were about twice as far off as predicting no change. Against internal photoemission, the conduction edges of insulators other than silica lay 0.5 eV too low on silicon, on average, and 0.5 eV too high on germanium. Barriers for holes were 0.7 eV too high on average, and Al₂O₃'s and HfO₂'s on silicon 0.9 to 2.3 eV too high. Nine of the alloy channels weren't compared, SiGe among them. The channel's gap, which the barrier for electrons subtracts, is unchecked, as are the density, the permittivity and the bonds.", "properties": {}}, "caveats": ["The potential feels no long-range field, and it sets where the ions near the interface end up, and so the interface's dipole. Melting eight pairs again in r²SCAN moved their mean barriers by up to 0.7 eV, and the standard errors leave that out.", "A stack has a gap if r²SCAN gives it over 0.3 eV at its one k-point. The others are averaged in, and the mean is unsound if they are the majority.", "By our own rule, a cell is partly crystallised if its cations' strongest Bragg peak is over half a perfect crystal's. Glassy ones have 0.15 to 0.4 of it, and some lie between.", "The hybrid's gaps of these glasses can miss those of real films by about 2 eV either way. Silica's is 9.9 eV against a measured 8.9 (Afanas'ev and Stesmans, 2000)."], "this_stack": {"electron_barrier_ev": -0.287, "hole_barrier_ev": 3.349, "r2scan_gap_at_one_k_point_ev": 0.984}, "mean_of_all_stacks": {"electron_barrier_ev": -0.287, "hole_barrier_ev": 3.343, "percent_with_a_gap": 100.0}, "partly_crystallised": false, "strongest_bragg_peak_of_the_cations": 0.171, "mean_atom_of_the_channel_faces": {"bonds_to_insulator_anions": 2.0, "bonds_to_insulator_cations": 0.188, "bonds_along_the_face": 0.0, "share_with_under_four_bonds": 0.0}, "largest_force_left_ev_angstrom": 0.024, "quench_ps": 14.7, "structure_from_learned_potential": {"lattice_angstrom": [[11.336, 0.0, 0.0], [0.0, 11.336, 0.0], [0.0, 0.0, 33.766]], "sites_fractional": [["Ga", 0.976, 0.9808, 0.4208], ["Ga", 0.2755, 0.2691, 0.4196], ["Ga", 0.0523, 0.5207, 0.4294], ["Ga", 0.2541, 0.7474, 0.4226], ["Ga", 0.5544, 0.0387, 0.4088], ["Ga", 0.7631, 0.2567, 0.4178], ["Ga", 0.4752, 0.4855, 0.4149], ["Ga", 0.7637, 0.7625, 0.4221], ["As", 0.1351, 0.3826, 0.3795], ["As", 0.3847, 0.1311, 0.3768], ["As", 0.1316, 0.8803, 0.3814], ["As", 0.3708, 0.6288, 0.3754], ["As", 0.6316, 0.3831, 0.3783], ["As", 0.8822, 0.1255, 0.3767], ["As", 0.6399, 0.8738, 0.3749], ["As", 0.8862, 0.6192, 0.3853], ["Ga", 0.0069, 0.2547, 0.337], ["Ga", 0.2531, 0.0033, 0.3368], ["Ga", 0.0021, 0.7504, 0.3393], ["Ga", 0.2507, 0.5015, 0.3343], ["Ga", 0.5063, 0.2576, 0.3354], ["Ga", 0.7584, 0.0048, 0.3337], ["Ga", 0.5025, 0.7526, 0.3354], ["Ga", 0.7575, 0.5069, 0.3376], ["As", 0.125, 0.125, 0.2938], ["As", 0.375, 0.375, 0.2938], ["As", 0.125, 0.625, 0.2938], ["As", 0.375, 0.875, 0.2938], ["As", 0.625, 0.125, 0.2938], ["As", 0.875, 0.375, 0.2938], ["As", 0.625, 0.625, 0.2938], ["As", 0.875, 0.875, 0.2938], ["Ga", 0.0, 0.0, 0.2518], ["Ga", 0.25, 0.25, 0.2518], ["Ga", 0.0, 0.5, 0.2518], ["Ga", 0.25, 0.75, 0.2518], ["Ga", 0.5, 0.0, 0.2518], ["Ga", 0.75, 0.25, 0.2518], ["Ga", 0.5, 0.5, 0.2518], ["Ga", 0.75, 0.75, 0.2518], ["As", 0.125, 0.375, 0.2098], ["As", 0.375, 0.125, 0.2098], ["As", 0.125, 0.875, 0.2098], ["As", 0.375, 0.625, 0.2098], ["As", 0.625, 0.375, 0.2098], ["As", 0.875, 0.125, 0.2098], ["As", 0.625, 0.875, 0.2098], ["As", 0.875, 0.625, 0.2098], ["Ga", 0.0, 0.25, 0.1679], ["Ga", 0.25, 0.0, 0.1679], ["Ga", 0.0, 0.75, 0.1679], ["Ga", 0.25, 0.5, 0.1679], ["Ga", 0.5, 0.25, 0.1679], ["Ga", 0.75, 0.0, 0.1679], ["Ga", 0.5, 0.75, 0.1679], ["Ga", 0.75, 0.5, 0.1679], ["As", 0.125, 0.125, 0.1259], ["As", 0.375, 0.375, 0.1259], ["As", 0.125, 0.625, 0.1259], ["As", 0.375, 0.875, 0.1259], ["As", 0.625, 0.125, 0.1259], ["As", 0.875, 0.375, 0.1259], ["As", 0.625, 0.625, 0.1259], ["As", 0.875, 0.875, 0.1259], ["Ga", 0.0009, 0.0016, 0.0807], ["Ga", 0.2501, 0.2509, 0.0818], ["Ga", 0.997, 0.5004, 0.0833], ["Ga", 0.2466, 0.7522, 0.0812], ["Ga", 0.5024, 0.0, 0.0842], ["Ga", 0.7489, 0.2538, 0.084], ["Ga", 0.4979, 0.4984, 0.0811], ["Ga", 0.7501, 0.7512, 0.0845], ["As", 0.1204, 0.3793, 0.0395], ["As", 0.3777, 0.1203, 0.0419], ["As", 0.118, 0.8695, 0.0358], ["As", 0.3773, 0.6309, 0.0362], ["As", 0.6161, 0.361, 0.0399], ["As", 0.8783, 0.1415, 0.0409], ["As", 0.6411, 0.8867, 0.0429], ["As", 0.8635, 0.6211, 0.0418], ["Ga", 0.9751, 0.283, 0.9937], ["Ga", 0.2697, 0.9849, 0.9987], ["Ga", 0.9934, 0.7241, 0.9953], ["Ga", 0.2181, 0.5268, 0.9985], ["Ga", 0.5201, 0.2066, 0.994], ["Ga", 0.7594, 0.0263, 0.9952], ["Ga", 0.498, 0.7858, 0.0016], ["Ga", 0.7342, 0.491, 0.9994], ["Ga", 0.4497, 0.408, 0.4954], ["Ga", 0.54, 0.9453, 0.6582], ["Ga", 0.6384, 0.3973, 0.7185], ["O", 0.0167, 0.0155, 0.8068], ["O", 0.1995, 0.0646, 0.9595], ["Ga", 0.7238, 0.7219, 0.9394], ["Ga", 0.4587, 0.2279, 0.6578], ["Ga", 0.7742, 0.8339, 0.7124], ["O", 0.474, 0.9446, 0.6064], ["O", 0.272, 0.8181, 0.5696], ["O", 0.5866, 0.801, 0.9527], ["N", 0.5793, 0.1113, 0.669], ["O", 0.3502, 0.6763, 0.8307], ["Ga", 0.9184, 0.3719, 0.497], ["Ga", 0.1332, 0.5681, 0.9171], ["O", 0.974, 0.9285, 0.6547], ["Ga", 0.0332, 0.5487, 0.6253], ["Ga", 0.5167, 0.0858, 0.5797], ["Ga", 0.8506, 0.5325, 0.7205], ["Ga", 0.1852, 0.911, 0.5377], ["Ga", 0.354, 0.8267, 0.8068], ["O", 0.2115, 0.8516, 0.8358], ["O", 0.8688, 0.3207, 0.4501], ["Ga", 0.846, 0.2863, 0.7754], ["O", 0.1545, 0.0716, 0.5421], ["O", 0.7938, 0.4349, 0.5274], ["Ga", 0.7697, 0.8917, 0.8639], ["O", 0.7937, 0.9155, 0.5255], ["O", 0.4517, 0.4712, 0.8991], ["O", 0.0089, 0.5803, 0.7221], ["Ga", 0.6217, 0.9164, 0.7833], ["O", 0.5725, 0.3022, 0.4902], ["O", 0.9031, 0.6816, 0.5126], ["Ga", 0.4938, 0.748, 0.7231], ["Ga", 0.5184, 0.9594, 0.9409], ["O", 0.5009, 0.8968, 0.8208], ["Ga", 0.1722, 0.2983, 0.6403], ["O", 0.3126, 0.3668, 0.5226], ["O", 0.4585, 0.3188, 0.9636], ["Ga", 0.7909, 0.0634, 0.5536], ["O", 0.9118, 0.1471, 0.7537], ["O", 0.3003, 0.2292, 0.6675], ["O", 0.4267, 0.6674, 0.5895], ["O", 0.751, 0.3932, 0.8919], ["Ga", 0.2297, 0.1669, 0.7138], ["Ga", 0.8907, 0.9893, 0.7727], ["Ga", 0.4751, 0.506, 0.6531], ["N", 0.0972, 0.0761, 0.8813], ["O", 0.1795, 0.576, 0.541], ["Ga", 0.0775, 0.9313, 0.851], ["O", 0.5623, 0.0555, 0.7607], ["O", 0.932, 0.0852, 0.5772], ["O", 0.8344, 0.1543, 0.8847], ["O", 0.2051, 0.3198, 0.5864], ["O", 0.3575, 0.4655, 0.6207], ["Ga", 0.6774, 0.7998, 0.5196], ["O", 0.4955, 0.5499, 0.4673], ["Ga", 0.4356, 0.8225, 0.5726], ["Ga", 0.557, 0.5774, 0.5719], ["Ga", 0.9746, 0.1029, 0.923], ["N", 0.5077, 0.8156, 0.522], ["Ga", 0.8137, 0.2878, 0.857], ["N", 0.0422, 0.4812, 0.4842], ["O", 0.8802, 0.8587, 0.4442], ["O", 0.3857, 0.7965, 0.4516], ["Ga", 0.9295, 0.2259, 0.705], ["O", 0.8891, 0.7478, 0.9527], ["Ga", 0.3733, 0.3585, 0.5774], ["O", 0.767, 0.7372, 0.8861], ["O", 0.0145, 0.2451, 0.944], ["Ga", 0.0696, 0.645, 0.5033], ["O", 0.3195, 0.9689, 0.773], ["Ga", 0.0576, 0.9079, 0.6983], ["O", 0.8615, 0.3999, 0.9779], ["Ga", 0.4997, 0.0183, 0.8598], ["O", 0.6344, 0.7946, 0.7464], ["Ga", 0.3144, 0.2587, 0.8416], ["Ga", 0.5009, 0.7083, 0.4747], ["O", 0.3817, 0.3758, 0.441], ["O", 0.5215, 0.0094, 0.4604], ["O", 0.1052, 0.722, 0.8935], ["O", 0.7154, 0.2583, 0.7324], ["O", 0.3552, 0.2159, 0.746], ["O", 0.726, 0.5026, 0.7554], ["Ga", 0.8488, 0.4708, 0.9288], ["N", 0.856, 0.1765, 0.6599], ["O", 0.4005, 0.9001, 0.9778], ["O", 0.935, 0.8687, 0.8683], ["O", 0.1574, 0.7907, 0.7169], ["O", 0.191, 0.011, 0.7055], ["Ga", 0.0605, 0.1625, 0.8309], ["O", 0.1391, 0.66, 0.4493], ["N", 0.5207, 0.4322, 0.5507], ["O", 0.0109, 0.0136, 0.474], ["Ga", 0.2927, 0.8868, 0.7261], ["O", 0.5262, 0.3681, 0.677], ["O", 0.3673, 0.7553, 0.7551], ["Ga", 0.9564, 0.0737, 0.6332], ["N", 0.701, 0.5559, 0.9446], ["Ga", 0.2465, 0.0937, 0.9101], ["Ga", 0.771, 0.4447, 0.6256], ["Ga", 0.6306, 0.4551, 0.7993], ["Ga", 0.7254, 0.0856, 0.9198], ["O", 0.0742, 0.6692, 0.8026], ["O", 0.1091, 0.6275, 0.9729], ["O", 0.6635, 0.14, 0.4349], ["O", 0.3677, 0.3967, 0.8183], ["O", 0.1963, 0.215, 0.8095], ["O", 0.2993, 0.2498, 0.8954], ["N", 0.8506, 0.0169, 0.9484], ["Ga", 0.0619, 0.7088, 0.7526], ["O", 0.5801, 0.5327, 0.8428], ["Ga", 0.5935, 0.1412, 0.4875], ["N", 0.8874, 0.5384, 0.6018], ["Ga", 0.3549, 0.3701, 0.929], ["Ga", 0.7129, 0.1774, 0.6346], ["O", 0.7073, 0.3137, 0.601], ["O", 0.0935, 0.1606, 0.6242], ["Ga", 0.931, 0.8654, 0.4973], ["O", 0.6258, 0.5567, 0.6236], ["Ga", 0.6703, 0.6697, 0.6625], ["O", 0.928, 0.3746, 0.7342], ["Ga", 0.3585, 0.3819, 0.7628], ["O", 0.0961, 0.2533, 0.7046], ["O", 0.6867, 0.6661, 0.5526], ["O", 0.6778, 0.0661, 0.5939], ["Ga", 0.1808, 0.6824, 0.8437], ["Ga", 0.2538, 0.6497, 0.5841], ["O", 0.4364, 0.1443, 0.8301], ["N", 0.6391, 0.9803, 0.8869], ["O", 0.9422, 0.8528, 0.739], ["Ga", 0.157, 0.4112, 0.5213], ["O", 0.5268, 0.6247, 0.6882], ["O", 0.7649, 0.988, 0.7285], ["O", 0.262, 0.9581, 0.4904], ["O", 0.7228, 0.1778, 0.523], ["Ga", 0.4213, 0.9375, 0.4929], ["O", 0.5196, 0.4187, 0.7585], ["O", 0.2448, 0.4491, 0.7337], ["Ga", 0.8352, 0.5844, 0.5505], ["Ga", 0.4126, 0.0971, 0.7785], ["O", 0.1457, 0.656, 0.6223], ["O", 0.7234, 0.3213, 0.8114], ["O", 0.802, 0.6809, 0.6944], ["O", 0.9668, 0.5493, 0.9046], ["O", 0.7572, 0.4561, 0.6801], ["O", 0.7666, 0.9307, 0.8079], ["O", 0.0729, 0.8133, 0.518], ["O", 0.4851, 0.073, 0.5279], ["O", 0.6637, 0.8357, 0.663], ["O", 0.4301, 0.8754, 0.692], ["O", 0.2208, 0.5358, 0.8702], ["Ga", 0.6632, 0.3365, 0.5404], ["Ga", 0.1537, 0.0873, 0.4863], ["Ga", 0.3856, 0.5315, 0.8519], ["O", 0.4529, 0.2215, 0.6015], ["Ga", 0.6594, 0.1114, 0.7201], ["Ga", 0.0944, 0.4296, 0.7169], ["O", 0.6647, 0.7432, 0.4666], ["O", 0.0828, 0.4284, 0.6587], ["O", 0.2355, 0.4647, 0.9474], ["O", 0.0333, 0.2982, 0.532], ["Ga", 0.6151, 0.4937, 0.8972], ["N", 0.6123, 0.0887, 0.9657], ["Ga", 0.0793, 0.1895, 0.5703], ["O", 0.3976, 0.0122, 0.9029], ["O", 0.1867, 0.2156, 0.4599], ["O", 0.9434, 0.2784, 0.823], ["Ga", 0.9408, 0.7268, 0.8989]]}, "structure_after_r2scan": {"lattice_angstrom": [[11.336, 0.0, 0.0], [0.0, 11.336, 0.0], [0.0, 0.0, 33.766]], "sites_fractional": [["Ga", 0.9744, 0.9802, 0.4193], ["Ga", 0.2718, 0.265, 0.4204], ["Ga", 0.0459, 0.5214, 0.4285], ["Ga", 0.2483, 0.7428, 0.4234], ["Ga", 0.5432, 0.0351, 0.4091], ["Ga", 0.7548, 0.2422, 0.4198], ["Ga", 0.4733, 0.4809, 0.4158], ["Ga", 0.7617, 0.7612, 0.4221], ["As", 0.1311, 0.3799, 0.3804], ["As", 0.3811, 0.1328, 0.3756], ["As", 0.1312, 0.879, 0.3818], ["As", 0.3685, 0.6252, 0.3766], ["As", 0.63, 0.3776, 0.3802], ["As", 0.8781, 0.123, 0.3763], ["As", 0.6334, 0.8711, 0.3763], ["As", 0.8835, 0.6182, 0.3853], ["Ga", 0.0045, 0.2533, 0.3367], ["Ga", 0.252, 0.0024, 0.3363], ["Ga", 0.001, 0.7494, 0.3389], ["Ga", 0.248, 0.4981, 0.3346], ["Ga", 0.5054, 0.2577, 0.335], ["Ga", 0.7537, 0.0007, 0.3341], ["Ga", 0.4993, 0.7494, 0.3356], ["Ga", 0.7547, 0.5034, 0.3379], ["As", 0.125, 0.125, 0.2938], ["As", 0.375, 0.375, 0.2938], ["As", 0.125, 0.625, 0.2938], ["As", 0.375, 0.875, 0.2938], ["As", 0.625, 0.125, 0.2938], ["As", 0.875, 0.375, 0.2938], ["As", 0.625, 0.625, 0.2938], ["As", 0.875, 0.875, 0.2938], ["Ga", 0.0, 0.0, 0.2518], ["Ga", 0.25, 0.25, 0.2518], ["Ga", 0.0, 0.5, 0.2518], ["Ga", 0.25, 0.75, 0.2518], ["Ga", 0.5, 0.0, 0.2518], ["Ga", 0.75, 0.25, 0.2518], ["Ga", 0.5, 0.5, 0.2518], ["Ga", 0.75, 0.75, 0.2518], ["As", 0.125, 0.375, 0.2098], ["As", 0.375, 0.125, 0.2098], ["As", 0.125, 0.875, 0.2098], ["As", 0.375, 0.625, 0.2098], ["As", 0.625, 0.375, 0.2098], ["As", 0.875, 0.125, 0.2098], ["As", 0.625, 0.875, 0.2098], ["As", 0.875, 0.625, 0.2098], ["Ga", 0.0, 0.25, 0.1679], ["Ga", 0.25, 0.0, 0.1679], ["Ga", 0.0, 0.75, 0.1679], ["Ga", 0.25, 0.5, 0.1679], ["Ga", 0.5, 0.25, 0.1679], ["Ga", 0.75, 0.0, 0.1679], ["Ga", 0.5, 0.75, 0.1679], ["Ga", 0.75, 0.5, 0.1679], ["As", 0.125, 0.125, 0.1259], ["As", 0.375, 0.375, 0.1259], ["As", 0.125, 0.625, 0.1259], ["As", 0.375, 0.875, 0.1259], ["As", 0.625, 0.125, 0.1259], ["As", 0.875, 0.375, 0.1259], ["As", 0.625, 0.625, 0.1259], ["As", 0.875, 0.875, 0.1259], ["Ga", 0.0003, 0.0001, 0.0813], ["Ga", 0.2493, 0.2506, 0.0825], ["Ga", 0.9964, 0.499, 0.0836], ["Ga", 0.2464, 0.7504, 0.0816], ["Ga", 0.5011, 0.0006, 0.0844], ["Ga", 0.749, 0.2527, 0.0843], ["Ga", 0.4971, 0.4974, 0.0818], ["Ga", 0.7498, 0.7507, 0.085], ["As", 0.1154, 0.3731, 0.0402], ["As", 0.3719, 0.1176, 0.0424], ["As", 0.1121, 0.8632, 0.037], ["As", 0.3729, 0.6251, 0.0369], ["As", 0.6093, 0.3545, 0.0412], ["As", 0.8747, 0.1354, 0.0415], ["As", 0.6378, 0.8834, 0.0437], ["As", 0.8577, 0.6157, 0.0427], ["Ga", 0.9682, 0.2769, 0.9947], ["Ga", 0.2617, 0.9784, 0.0009], ["Ga", 0.9858, 0.7176, 0.9962], ["Ga", 0.2112, 0.5221, 0.0002], ["Ga", 0.5149, 0.1999, 0.9948], ["Ga", 0.752, 0.018, 0.9968], ["Ga", 0.4917, 0.78, 0.0043], ["Ga", 0.7271, 0.4839, 0.0018], ["Ga", 0.4414, 0.4027, 0.4956], ["Ga", 0.5218, 0.9336, 0.6591], ["Ga", 0.6196, 0.3846, 0.7206], ["O", 0.9986, 0.0041, 0.809], ["O", 0.1876, 0.0549, 0.9616], ["Ga", 0.7133, 0.7117, 0.9415], ["Ga", 0.444, 0.2162, 0.6585], ["Ga", 0.7522, 0.8218, 0.7143], ["O", 0.4621, 0.9314, 0.607], ["O", 0.2623, 0.8106, 0.5688], ["O", 0.5792, 0.7936, 0.9555], ["N", 0.5626, 0.0984, 0.6708], ["O", 0.3354, 0.6643, 0.8323], ["Ga", 0.9098, 0.3667, 0.4979], ["Ga", 0.1215, 0.557, 0.9191], ["O", 0.9623, 0.9231, 0.6554], ["Ga", 0.0234, 0.5372, 0.6271], ["Ga", 0.5082, 0.0733, 0.5809], ["Ga", 0.8317, 0.52, 0.7223], ["Ga", 0.172, 0.9045, 0.5382], ["Ga", 0.3371, 0.8141, 0.8083], ["O", 0.1957, 0.8396, 0.8374], ["O", 0.8571, 0.2967, 0.4549], ["Ga", 0.8279, 0.2736, 0.7775], ["O", 0.1423, 0.0657, 0.5432], ["O", 0.786, 0.4223, 0.5307], ["Ga", 0.7541, 0.8769, 0.8655], ["O", 0.7882, 0.9108, 0.5262], ["O", 0.4379, 0.466, 0.9016], ["O", 0.9901, 0.5672, 0.7243], ["Ga", 0.6036, 0.9037, 0.7854], ["O", 0.5628, 0.2958, 0.4902], ["O", 0.8904, 0.6652, 0.5165], ["Ga", 0.475, 0.7358, 0.7241], ["Ga", 0.509, 0.9505, 0.9432], ["O", 0.4837, 0.8837, 0.823], ["Ga", 0.1656, 0.2922, 0.641], ["O", 0.3035, 0.3695, 0.5236], ["O", 0.458, 0.3103, 0.9626], ["Ga", 0.7787, 0.0563, 0.5551], ["O", 0.8906, 0.1337, 0.756], ["O", 0.286, 0.2193, 0.6701], ["O", 0.4141, 0.6567, 0.5874], ["O", 0.7378, 0.386, 0.8932], ["Ga", 0.2131, 0.1568, 0.7158], ["Ga", 0.8731, 0.9761, 0.7747], ["Ga", 0.464, 0.4932, 0.6539], ["N", 0.084, 0.0642, 0.8831], ["O", 0.1642, 0.5721, 0.5403], ["Ga", 0.062, 0.9197, 0.8529], ["O", 0.5425, 0.0419, 0.7626], ["O", 0.9199, 0.0826, 0.5782], ["O", 0.82, 0.1458, 0.8865], ["O", 0.2008, 0.305, 0.5877], ["O", 0.3472, 0.4505, 0.6221], ["Ga", 0.679, 0.7866, 0.5204], ["O", 0.4947, 0.5439, 0.4688], ["Ga", 0.4272, 0.8126, 0.5709], ["Ga", 0.5465, 0.5668, 0.5723], ["Ga", 0.9628, 0.0932, 0.925], ["N", 0.5068, 0.8099, 0.5215], ["Ga", 0.7985, 0.2786, 0.8587], ["N", 0.031, 0.4761, 0.4828], ["O", 0.8772, 0.86, 0.4438], ["O", 0.3804, 0.7899, 0.4536], ["Ga", 0.9133, 0.212, 0.7074], ["O", 0.8786, 0.7374, 0.954], ["Ga", 0.3645, 0.3488, 0.5777], ["O", 0.7529, 0.7235, 0.8878], ["O", 0.0022, 0.2376, 0.9447], ["Ga", 0.0518, 0.6409, 0.5035], ["O", 0.3012, 0.956, 0.7749], ["Ga", 0.0401, 0.8986, 0.6998], ["O", 0.8539, 0.3935, 0.9803], ["Ga", 0.4855, 0.005, 0.8622], ["O", 0.6144, 0.7821, 0.7484], ["Ga", 0.2989, 0.2461, 0.8445], ["Ga", 0.5, 0.702, 0.4749], ["O", 0.3755, 0.3746, 0.4418], ["O", 0.4743, 0.0319, 0.4579], ["O", 0.0924, 0.7105, 0.895], ["O", 0.6941, 0.2451, 0.735], ["O", 0.3375, 0.2042, 0.7487], ["O", 0.7069, 0.4918, 0.7571], ["Ga", 0.8362, 0.4598, 0.9307], ["N", 0.8403, 0.1634, 0.6624], ["O", 0.3938, 0.8942, 0.9812], ["O", 0.9199, 0.8561, 0.8698], ["O", 0.1389, 0.78, 0.718], ["O", 0.1736, 0.0011, 0.7077], ["Ga", 0.044, 0.1508, 0.833], ["O", 0.13, 0.6588, 0.4502], ["N", 0.5123, 0.42, 0.5521], ["O", 0.008, 0.0176, 0.473], ["Ga", 0.2748, 0.8754, 0.7276], ["O", 0.5107, 0.3554, 0.6787], ["O", 0.3487, 0.7431, 0.7563], ["Ga", 0.9439, 0.0682, 0.6336], ["N", 0.6902, 0.5457, 0.947], ["Ga", 0.2335, 0.0824, 0.9121], ["Ga", 0.7585, 0.4301, 0.6283], ["Ga", 0.6128, 0.4444, 0.8009], ["Ga", 0.7147, 0.0732, 0.9214], ["O", 0.0597, 0.6591, 0.8037], ["O", 0.1024, 0.6215, 0.9745], ["O", 0.6596, 0.1209, 0.4379], ["O", 0.3529, 0.3834, 0.8211], ["O", 0.181, 0.2026, 0.8123], ["O", 0.2859, 0.2398, 0.8983], ["N", 0.8414, 0.0048, 0.9499], ["Ga", 0.0441, 0.6977, 0.7537], ["O", 0.5646, 0.5216, 0.8447], ["Ga", 0.5769, 0.1349, 0.4878], ["N", 0.8744, 0.5276, 0.6061], ["Ga", 0.3449, 0.3608, 0.9312], ["Ga", 0.6973, 0.1645, 0.6369], ["O", 0.6919, 0.3014, 0.6046], ["O", 0.0772, 0.16, 0.6257], ["Ga", 0.9267, 0.883, 0.4958], ["O", 0.6117, 0.5461, 0.6251], ["Ga", 0.6536, 0.6586, 0.6636], ["O", 0.9082, 0.362, 0.7363], ["Ga", 0.3402, 0.3691, 0.7658], ["O", 0.0783, 0.2414, 0.7095], ["O", 0.6772, 0.656, 0.5551], ["O", 0.6679, 0.0527, 0.5962], ["Ga", 0.1659, 0.6699, 0.8452], ["Ga", 0.2403, 0.6446, 0.5826], ["O", 0.4197, 0.1308, 0.8325], ["N", 0.6258, 0.9673, 0.889], ["O", 0.9247, 0.8415, 0.7406], ["Ga", 0.1482, 0.4084, 0.5179], ["O", 0.5096, 0.6136, 0.6893], ["O", 0.7452, 0.9752, 0.7306], ["O", 0.2525, 0.9499, 0.4923], ["O", 0.7057, 0.1686, 0.5255], ["Ga", 0.413, 0.9272, 0.4917], ["O", 0.5009, 0.4072, 0.7606], ["O", 0.2231, 0.4374, 0.7388], ["Ga", 0.8256, 0.5709, 0.5541], ["Ga", 0.3936, 0.0847, 0.781], ["O", 0.138, 0.6419, 0.6227], ["O", 0.7069, 0.3117, 0.8135], ["O", 0.7818, 0.6689, 0.6969], ["O", 0.9553, 0.5381, 0.9071], ["O", 0.7399, 0.4431, 0.6825], ["O", 0.7492, 0.9169, 0.8096], ["O", 0.055, 0.8112, 0.5188], ["O", 0.4797, 0.0591, 0.5292], ["O", 0.6454, 0.8241, 0.6652], ["O", 0.4127, 0.8649, 0.6936], ["O", 0.2064, 0.5235, 0.8718], ["Ga", 0.653, 0.3261, 0.5403], ["Ga", 0.1534, 0.0845, 0.4873], ["Ga", 0.3713, 0.5202, 0.8538], ["O", 0.4406, 0.2078, 0.6027], ["Ga", 0.6398, 0.0986, 0.7223], ["Ga", 0.076, 0.4159, 0.7197], ["O", 0.6632, 0.7389, 0.4669], ["O", 0.0747, 0.4179, 0.6612], ["O", 0.2256, 0.4549, 0.9497], ["O", 0.027, 0.2988, 0.5337], ["Ga", 0.6018, 0.4857, 0.8995], ["N", 0.6045, 0.079, 0.9675], ["Ga", 0.0719, 0.1869, 0.5711], ["O", 0.3849, 0.0012, 0.9055], ["O", 0.1893, 0.2166, 0.4635], ["O", 0.9274, 0.2664, 0.8246], ["Ga", 0.928, 0.7144, 0.9003]]}, "definitions": "The barrier for holes is the channel's valence edge less the insulator's, and that for electrons is the insulator's conduction edge less the channel's. By our own rule, the glass's valence edge passes over one filled level for every 20 anions, which in oxides usually puts it 0.2 to 0.7 eV under the highest, and with nitrogen can put it further. Its conduction edge passes over up to as many empty levels that are spread over fewer than ten atoms.", "run_times": ["r²SCAN and HSE06 on the channel's crystal in our DFT code (8 atoms): 46 s on 16 vCPUs (Intel Xeon).", "melt, quench and vibrations of the glass with PET-MAD, 6 runs (124 atoms): 2,705 to 3,780 s each on 4 vCPUs (AMD EPYC).", "r²SCAN relaxation of the glass in our DFT code, 6 runs (124 atoms): 162 to 2,187 s each on 16 vCPUs (AMD EPYC, Intel Xeon).", "levels of the glass in our DFT code, once with HSE06 and twice with dielectric-dependent PBE0, 6 runs (124 atoms): 413 to 1,172 s each on 16 vCPUs (AMD EPYC, Intel Xeon).", "melt and quench of the insulator on the channel with PET-MAD, 10 runs (257 atoms): 794 to 1,648 s each on 16 vCPUs (AMD EPYC, Intel Xeon).", "r²SCAN relaxation of the stack in our DFT code, 10 runs (257 atoms): 194 to 905 s each on 16 vCPUs (AMD EPYC, Intel Xeon)."]}